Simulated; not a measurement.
{"formula": "Zr8O2N3", "space_group": "C2/m", "property": "relaxed structure and formation energy", "method": {"name": "r²SCAN", "program": "dft", "known_error": "On compounds other than oxides and halides in our tests, it missed measured formation enthalpies by 0.06 eV per atom and volumes by 1.6% on average. Its competing phases and elements may have used one too. Put on one zero, their energies agreed within 0.13 meV per atom in nine of ten, but about one magnetic run in fifty ended in another state."}, "notes": ["A learned potential took the relaxation's first steps, and DFT finished it. No distortion of lower symmetry was looked for, except any that an order of spins or orbitals brings, so the crystal may be unstable against one.", "The hull is built from a list of measured and predicted phases of these elements, in the same method. Most of those were relaxed by a learned potential and then loosely by DFT, which in a few left the potential's cell as it was.", "In our tests the cohesive energies of 22 transition metals missed by 0.4 eV per atom on average, and a compound carries its elements' errors in proportion.", "The states at the Fermi level are averaged over about 0.1 eV.", "A label such as Zr1 counts that element's sites, in the structure's order.", "The formation energy is relative to ω-Zr (lower in r²SCAN than its usual form), O₂ molecules and N₂ molecules.", "Our list of phases has no other structure of this formula, so none was compared."], "values": {"formation_energy_eV_per_atom": -1.8, "energy_above_hull_meV_per_atom": 49, "cohesive_energy_eV_per_atom": 6.84, "band_gap_eV": 0.0, "states_at_fermi_level_per_eV_per_atom": 0.47, "unenhanced_sommerfeld_coefficient_mJ_per_K2_per_mol_of_atoms": 1.11, "density_g_per_cm3": 6.92, "volume_Å3_per_atom": 14.83, "magnetic_order": "none", "dimensions_of_bonding": 3, "is_polar": false, "nearest_neighbours_Å": {"Zr–N": 2.26, "Zr–O": 2.27}, "neighbours": {"Zr1": "3 N (1 at 2.26 and 2 at 2.27 Å), 1 O at 2.30 Å and 12 Zr at 3.17 to 3.32 Å", "Zr2": "1 O at 2.27 Å, 2 N at 2.28 Å and 12 Zr at 3.14 to 3.32 Å", "Zr3": "2 N at 2.26 and 2.29 Å, 2 O at 2.27 and 2.35 Å and 12 Zr at 3.17 to 3.34 Å", "O": "6 Zr (3 at 2.27, 1 at 2.30 and 2 at 2.35 Å)", "N1": "6 Zr at 2.26 Å", "N2": "6 Zr (2 at 2.27, 2 at 2.28 and 2 at 2.29 Å)"}, "lowest_mixture_of_other_formulas": [{"formula": "Zr2N", "space_group": "P4_2/mnm", "share_of_atoms": 0.692, "formation_energy_eV_per_atom": -1.38, "structure_is_from": "the Materials Project"}, {"formula": "ZrO", "space_group": "P-62m", "share_of_atoms": 0.308, "formation_energy_eV_per_atom": -2.905, "structure_is_by_analogy": true}], "energy_above_that_mixture_meV_per_atom": 49}, "structure": {"cell": {"a": 10.488, "b": 6.536, "c": 5.626, "beta": 90.71}, "sites": [["Zr", "4i", 0.1213, 0, 0.6718], ["Zr", "4i", 0.3789, 0, 0.3338], ["Zr", "8j", 0.1243, 0.2444, 0.1686], ["O", "4i", 0.2587, 0, 0.9947], ["N", "2a", 0, 0, 0], ["N", "4h", 0, 0.2474, 0.5]], "relaxed_in": "r²SCAN", "before_relaxation": {"source": "a calculated one from the Alexandria database", "space_group": "C2/m", "cell": {"a": 10.57, "b": 6.57, "c": 5.651, "beta": 90.75}, "sites": [["Zr", "4i", 0.1211, 0, 0.6719], ["Zr", "4i", 0.3791, 0, 0.3341], ["Zr", "8j", 0.1237, 0.2447, 0.17], ["O", "4i", 0.2591, 0, 0.9944], ["N", "2a", 0, 0, 0], ["N", "4h", 0, 0.2478, 0.5]]}}, "notes_on_the_results": {"notes": ["The relaxed crystal is itself among the listed phases, one from Alexandria.", "No lower state came from starting with parallel spins."]}, "run_times": {"relaxation_and_ground_state": ["The learned potential PET-MAD, first guess at the structure, which DFT may not use (13 atoms): 15 s on 4 vCPUs (AMD EPYC).", "r²SCAN single point, 2 runs (13 atoms): 11 s (180 k-points, light settings) and 14 s (50 k-points, spin-polarised) on 4 vCPUs (AMD EPYC).", "r²SCAN single point, 3 runs (13 atoms): from 9 s (180 k-points, spin-polarised, light settings) to 17 s (480 k-points) on 16 vCPUs (AMD EPYC), summing to 41 s.", "r²SCAN relaxation, 2 runs (13 atoms): 7 s (192 k-points, 6 steps) and 14 s (480 k-points, 3 steps) on 16 vCPUs (AMD EPYC).", "r²SCAN single point with band energies (13 atoms, 240 k-points, bands at 331 k-points): 14 s on 16 vCPUs (AMD EPYC).", "Together these used 23 vCPU-minutes."]}}